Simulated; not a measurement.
{"formula": "Cs3Rb3Te2Se4", "space_group": "P-62m", "property": "effective masses", "method": {"name": "r²SCAN+rVV10 without spin–orbit coupling or phonons, as the bare bands' conductivity masses, averaged over each edge's carriers at 300 K", "program": "The DFT code and BoltzTraP2 26.3.1", "known_error": "In our tests against HSE06 with spin–orbit coupling, r²SCAN's mean masses were 8% off for the electrons of 12 semiconductors and 13% off for the holes of nine, which were mostly too light."}, "notes": ["A carrier's mass is the harmonic mean over directions.", "The distance to the next band is the least at one k-point, among the states within 0.1 eV of the edge.", "Spin–orbit coupling on its heavy atoms can change the masses markedly.", "Spin–orbit coupling splits a degenerate valence top, and can make the holes' density-of-states mass lighter.", "The remaining notes are on the crystal's structure and ground state.", "Without spin–orbit coupling, a narrow gap in r²SCAN+rVV10 of a compound of Sb, Te, Hg or Tl can be too wide as well as too narrow.", "With spin–orbit coupling a gap in r²SCAN+rVV10 is usually too narrow, so it needn't be nearer the real one than the gap without."], "structure": {"cell": {"a": 9.648, "c": 6.528}, "sites": [["Cs", "3f", 0.3693, 0, 0], ["Rb", "3g", 0.6694, 0, 0.5], ["Te", "2e", 0, 0, 0.2138], ["Se", "4h", "1/3", "2/3", 0.3153]], "relaxed_in": "r²SCAN+rVV10", "starting_structure": "a calculated one from the Open Quantum Materials Database"}, "values": {"electron_mass_mₑ": 0.29, "electron_masses_by_direction_mₑ": {"in the ab plane": 47, "along c": 0.099}, "electron_density_of_states_mass_mₑ": 2.2, "effective_density_of_conduction_states_at_300_K_per_cm3": 8.1e+19, "conduction_bottom_at": "A", "distance_to_the_next_conduction_band_eV": 0.22, "hole_mass_mₑ": 2.3, "hole_masses_by_direction_mₑ": {"in the ab plane": 39, "along c": 0.78}, "hole_density_of_states_mass_mₑ": 6.6, "effective_density_of_valence_states_at_300_K_per_cm3": 4.3e+20, "valence_top_at": "Γ", "distance_to_the_next_valence_band_eV": 0.0}, "ground_state": {"method": "r²SCAN+rVV10", "program": "dft", "energy_above_hull_meV_per_atom": 32, "magnetic_order": "none"}, "notes_on_the_results": {"notes": ["Two bands meet at the valence top, to within 5 meV."]}, "run_times": {"this_property": ["r²SCAN+rVV10 single point with band energies, 6 runs (12 atoms, 80 k-points): from 8 s (bands at 20 k-points) to 35 s (bands at 320 k-points) on 16 vCPUs (AMD EPYC), summing to 2.3 min.", "BoltzTraP2, band interpolation and Boltzmann transport (12 atoms, 8 bands, 594 irreducible k-points): 13 s on 4 vCPUs (AMD EPYC).", "Together these used 37 vCPU-minutes."]}}